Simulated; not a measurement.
{"formula": "NaBaCr2F9", "space_group": "P2_1/c", "property": "magnetic ground state among collinear orders", "method": {"name": "r²SCAN+U (U = 1 eV on Cr)", "program": "dft", "known_error": "On oxides and halides with a U in our tests, it told rightly whether a magnet has a net moment or is an antiferromagnet in 158 of 184, missed measured ordered moments by 0.3 μB on average, and gave an order to 10 of 11 that really have none. Its competing phases and elements may have used any of our builds. Put on one zero, their energies agreed within 0.13 meV per atom in nine of ten, but about one magnetic run in fifty ended in another state."}, "notes": ["The moments are spins alone, and a site's is that within a sphere whose radius is about 0.4 of its atom's shortest bond.", "A label such as Cr1 counts that element's sites, in the structure's order.", "In our tests on five chlorides and bromides, the gap in r²SCAN with a U was up to 1.5 eV too narrow. We have tested no fluoride, whose gap may be several eV too narrow."], "caution": "Some of these results are doubtful; see the notes after them.", "values": {"magnetic_order": "antiferromagnetic", "kind_of_order_is_decided_in_this_method": false, "net_moment_μB_per_formula_unit": 0.0, "site_moments_μB": {"Cr1": [2.37, -2.37], "Cr2": [2.37, -2.37]}, "list_of_orders": [{"order": "the ground state's order (spins opposed in 1/3 of the Cr1–Cr2 pairs at 3.64 Å and none at 5.35 Å)", "energy_meV_per_magnetic_atom": -1.0}, {"order": "spins opposed in 1/3 of the Cr1–Cr2 pairs at 3.64 Å and all at 5.35 Å", "energy_meV_per_magnetic_atom": -1.0}, {"order": "spins opposed in 1/6 of the Cr1–Cr2 pairs at 3.64 Å and half at 5.35 Å", "energy_meV_per_magnetic_atom": -0.5}, {"order": "spins opposed in 5/12 of the Cr1–Cr2 pairs at 3.64 Å and 1/4 at 5.35 Å", "energy_meV_per_magnetic_atom": -0.3}, {"order": "parallel spins", "energy_meV_per_magnetic_atom": 0}, {"order": "spins opposed in all of the Cr1–Cr2 pairs at 3.64 Å and none at 5.35 Å", "energy_meV_per_magnetic_atom": 0.6}]}, "structure": {"cell": {"a": 5.397, "b": 17.342, "c": 8.946, "beta": 125.41}, "sites": [["Na", "4e", 0.0575, 0.0395, 0.307], ["Ba", "4e", 0.1595, 0.7148, 0.9333], ["Cr", "4e", 0.3097, 0.1215, 0.0904], ["Cr", "4e", 0.4939, 0.5795, 0.7285], ["F", "4e", 0.0869, 0.5754, 0.4993], ["F", "4e", 0.1089, 0.0815, 0.558], ["F", "4e", 0.1244, 0.208, 0.9379], ["F", "4e", 0.2835, 0.1649, 0.2733], ["F", "4e", 0.3011, 0.6626, 0.3005], ["F", "4e", 0.3209, 0.0671, 0.9044], ["F", "4e", 0.3294, 0.5806, 0.8634], ["F", "4e", 0.4992, 0.0322, 0.2478], ["F", "4e", 0.4912, 0.1871, 0.7808]], "relaxed_in": "r²SCAN+U (U = 1 eV on Cr)", "starting_structure": "a measured one from the Crystallography Open Database"}, "ground_state": {"method": "r²SCAN+U", "program": "dft", "energy_above_hull_meV_per_atom": 0}, "notes_on_the_results": {"notes": ["By their coarse meshes of k-points, the list's energies can be several meV off.", "The magnetic order is undecided, since the lowest states are too close to rank with confidence. One of them has a net moment of 3.0 μB per formula unit, and the values are for another. Spins are opposed in 1/3 of the Cr1–Cr2 pairs at 3.64 Å and in all of the Cr2–Cr2 pairs at 4.96 Å.", "This is the lowest state found from 54 collinear starts. The list's distances and energies, per Cr, are from rougher runs with fewer k-points, on the structure relaxed from parallel spins. With the full k-points, and relaxed only where that promised a gain, this state lies 1.0 meV per Cr below parallel spins. Relaxing this order promised next to no gain, so its structure is the one to which the parallel start relaxed. In the rougher runs, an opposed order at +0.6 meV per Cr has a gap in r²SCAN+U that is 0.38 eV wider than parallel spins'. The list leaves out further states, from −0.3 up."]}}